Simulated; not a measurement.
{"formula": "Ca3Zn8", "space_group": "Immm", "property": "surface energy and work function", "of": {"face": "(0 0 1)", "terminations": ["Ca, with Zn at 1.28 Å beneath it as cut", "Zn, with Zn at 1.29 Å and Ca at 2.63 Å beneath it as cut"]}, "method": {"name": "r²SCAN on a slab", "program": "dft", "known_error": "In our r²SCAN tests, work functions were 0.2 eV too low on average and up to 0.7 (37 faces of 16 crystals), and five elements' mean surface energies within 21% of measurement; compounds' are untested."}, "notes": ["The surface stress is rough: in our test on one face of a metal, it went from 0.8 to 1.9 N/m with the mesh and the thickness.", "The cut breaks 35.4 Ca–Zn (3.18 to 3.23 Å) and 5.9 Zn–Zn (2.55 Å) bonds per nm², for the two new faces together.", "The slab's two sides differ, so its energy and stress are their means, and any pair of numbers is in the order of the terminations.", "The slab is bare and stoichiometric. A learned potential (PET-OMat) chose its cut and starting positions, from which r²SCAN relaxed it, with its middle held. A reconstruction may have been missed, and no other thickness was tried."], "structure": {"cell": {"a": 3.945, "b": 4.295, "c": 26.316}, "sites": [["Ca", "2a", 0, 0, 0], ["Ca", "4j", 0.5, 0, 0.3515], ["Zn", "4i", 0, 0, 0.2528], ["Zn", "4i", 0, 0, 0.4515], ["Zn", "4j", 0.5, 0, 0.0974], ["Zn", "4j", 0.5, 0, 0.1927]], "relaxed_in": "r²SCAN", "starting_structure": "a calculated one from the Alexandria database", "slab": {"atoms": 11, "thickness_A": 13.2, "surface_cell": {"a": 3.94, "b": 4.29, "gamma": 90.0}}}, "values": {"mean_surface_energy_J_per_m2": 1.08, "work_function_eV": [2.82, 3.85], "mean_tensile_surface_stress_averaged_over_directions_N_per_m": 0.3, "outer_atoms_move_out_from_slab_middle_A": [{"Ca": -0.15}, {"Zn": -0.11}]}, "ground_state": {"method": "r²SCAN", "program": "dft", "energy_above_hull_meV_per_atom": 30, "magnetic_order": "none"}, "notes_on_the_results": {"notes": ["Another cut of this face gives 1.06 J/m², as the mean of its two sides."]}, "run_times": {"this_property": ["The learned potential PET-OMat, first guess at the structure, which DFT may not use (11 atoms): 9 s on 4 vCPUs (AMD EPYC).", "The learned potential PET-OMat, screening and relaxations of candidate slabs, 4 runs (at most 112 atoms): from 45 s (1 face) to 7.8 min (15 faces) on 16 vCPUs (AMD EPYC), summing to 11 min.", "r²SCAN relaxation in a fixed cell, 4 runs (cell with vacuum, 4 steps): from 20 s (11 atoms, 90 k-points) to 3.6 min (66 atoms, 18 k-points) on 16 vCPUs (Intel Xeon), summing to 6.0 min.", "r²SCAN single point, 5 runs: from 55 s (11 atoms, 910 k-points) to 2.5 min (11 atoms, 1,287 k-points) on 16 vCPUs (Intel Xeon), summing to 8.5 min.", "r²SCAN single point, 2 runs (11 atoms, 182 k-points, cell with vacuum): 59 to 70 s each on 4 vCPUs (Intel Xeon).", "Together these used 6.9 vCPU-hours.", "These runs were for 4 cuts of its faces together."]}}